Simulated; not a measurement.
{"formula": "Hf2Pd2AlBi", "space_group": "I-42d", "property": "band gap under pressure", "method": {"name": "r²SCAN, from cells of slightly less and more volume with the shape and atoms relaxed, at 0 K", "program": "dft", "known_error": "In our tests of r²SCAN on nine mostly stiff crystals without moments, the gap's dE/d ln V was on average 1.0 eV from the measured one and its dE/dP 7 meV per GPa, though a soft crystal's error per GPa can be many times that."}, "notes": ["The slopes leave out spin–orbit coupling, which can change them.", "The remaining notes are on the crystal's structure and ground state.", "Without spin–orbit coupling, the gap in r²SCAN of a compound of Pb, Bi or Po can be far wider than the real one, as it is in PbTe and Bi₂Te₃."], "values": {"gap_slope_with_pressure_meV_per_GPa": 8.2, "gap_slope_with_log_volume_eV": -1.02, "least_direct_gap_slope_with_log_volume_eV": -1.02, "hydrostatic_bulk_modulus_GPa": 125}, "structure": {"cell": {"a": 6.312, "c": 12.596}, "sites": [["Hf", "8c", 0, 0, 0.2441], ["Pd", "8d", 0.2341, 0.25, 0.125], ["Al", "4a", 0, 0, 0], ["Bi", "4b", 0, 0, 0.5]], "relaxed_in": "r²SCAN", "starting_structure": "a calculated one from the Open Quantum Materials Database"}, "ground_state": {"method": "r²SCAN", "program": "dft", "energy_above_hull_meV_per_atom": 16, "band_gap_eV": 0.47, "band_gap_with_spin_orbit_eV": 0.46, "magnetic_order": "none"}, "notes_on_the_results": {"notes": ["With 2% less and more volume (steps of 0.02 in ln V), and the shape and atoms relaxed, the pressure changes by +2.62 and −2.39 GPa, which is a bulk modulus of 125 GPa. Each 1% of volume changes a by 0.33% and c by 0.35%.", "The r²SCAN gap changes by +20 meV when squeezed and by −21 meV when stretched, so dE/d ln V is −1.02 eV and dE/dP is 8.2 meV per GPa.", "The gap stays direct, so the least direct gap has nearly the same slope."]}, "run_times": {"this_property": ["r²SCAN relaxation in a fixed cell, 5 runs (12 atoms, 147 k-points): from 10 s (1 step) to 20 s (4 steps) on 16 vCPUs (AMD EPYC), summing to 72 s.", "r²SCAN single point with band energies, 3 runs (12 atoms, 5×5×5 k-mesh, bands at 31 k-points): 24 to 26 s each on 4 vCPUs (AMD EPYC), summing to 76 s.", "Together these used 24 vCPU-minutes."]}}